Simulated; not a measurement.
{"formula": "W2O3(PO4)2", "space_group": "Pnma", "property": "infrared spectrum", "method": {"name": "r²SCAN, from the harmonic vibrations at Γ and the Born charges", "program": "dft", "known_error": "In our tests of r²SCAN on 200 measured infrared and Raman lines of 41 crystals, half of the frequencies were within 1.6% and nine in ten within 7%, soft ones worst, but no intensity was compared with a measurement."}, "notes": ["By symmetry, the optical modes are 28Ag + 17B1g + 28B2g + 17B3g, seen in Raman spectra alone; 27B1u + 16B2u + 27B3u, seen in infrared spectra alone; and 17Au, seen in neither.", "Only a few kinds of bond are examined in naming a mode's motion, so it may also stretch others.", "The lines are at their harmonic, transverse frequencies. Stability away from Γ wasn't calculated. Intensities are areas, averaged over directions and for a mole of the formula as it's written. A relative one has the largest as 100, and is null where symmetry forbids the line. Brackets give the direction of the field that is absorbed. Only the main shares of the kinetic energy are given.", "The values leave out spin–orbit coupling.", "The remaining notes are on the crystal's structure and ground state.", "The gap in r²SCAN is typically 20 to 30% too narrow, by our tests."], "values": {"infrared_active_lines": 70, "strongest_line_cm-1": 929, "its_intensity_km_per_mol": 5295, "total_intensity_km_per_mol": 21089, "highest_polar_longitudinal_frequency_cm-1": 1253, "lines": [{"frequency_cm-1": 36, "symmetry": "B3g", "relative_intensity": null, "raman_active": true, "kinetic_energy": "W 53%, O 37%"}, {"frequency_cm-1": 50, "symmetry": "Ag", "relative_intensity": null, "raman_active": true, "kinetic_energy": "W 59%, O 34%"}, {"frequency_cm-1": 53, "symmetry": "Au", "relative_intensity": null, "raman_active": false, "kinetic_energy": "W 63%, O 27%"}, {"frequency_cm-1": 55, "symmetry": "B1g", "relative_intensity": null, "raman_active": true, "kinetic_energy": "W 51%, O 45%"}, {"frequency_cm-1": 59, "symmetry": "B2u (∥ b)", "relative_intensity": 0, "raman_active": false, "kinetic_energy": "O 47%, W 46%"}, {"frequency_cm-1": 61, "symmetry": "B1u (∥ c)", "relative_intensity": 0, "raman_active": false, "kinetic_energy": "O 49%, W 42%"}, {"frequency_cm-1": 66, "symmetry": "B3u (∥ a)", "relative_intensity": 0, "raman_active": false, "kinetic_energy": "W 66%, O 26%"}, {"frequency_cm-1": 70, "symmetry": "B2g", "relative_intensity": null, "raman_active": true, "kinetic_energy": "W 64%, O 28%"}, {"frequency_cm-1": 75, "symmetry": "B3g", "relative_intensity": null, "raman_active": true, "kinetic_energy": "O 64%, W 31%"}, {"frequency_cm-1": 78, "symmetry": "Au", "relative_intensity": null, "raman_active": false, "kinetic_energy": "W 71%, O 23%"}, {"frequency_cm-1": 88, "symmetry": "B3g", "relative_intensity": null, "raman_active": true, "kinetic_energy": "O 63%, W 37%", "motion": "turns PO₄ groups"}, {"frequency_cm-1": 94, "symmetry": "Ag", "relative_intensity": null, "raman_active": true, "kinetic_energy": "W 82%, O 16%"}, {"frequency_cm-1": 95, "symmetry": "B1u (∥ c)", "relative_intensity": 0, "raman_active": false, "kinetic_energy": "W 65%, O 28%"}, {"frequency_cm-1": 95, "symmetry": "B1g", "relative_intensity": null, "raman_active": true, "kinetic_energy": "W 70%, O 27%"}, {"frequency_cm-1": 101, "symmetry": "B1g", "relative_intensity": null, "raman_active": true, "kinetic_energy": "O 76%, W 17%", "motion": "turns PO₄ groups"}, {"frequency_cm-1": 104, "symmetry": "Ag", "relative_intensity": null, "raman_active": true, "kinetic_energy": "W 64%, O 25%"}, {"frequency_cm-1": 106, "symmetry": "B2g", "relative_intensity": null, "raman_active": true, "kinetic_energy": "W 63%, O 33%"}, {"frequency_cm-1": 108, "symmetry": "B2u (∥ b)", "relative_intensity": 0, "raman_active": false, "kinetic_energy": "O 87%", "motion": "turns PO₄ groups"}, {"frequency_cm-1": 109, "symmetry": "B3u (∥ a)", "relative_intensity": 0, "raman_active": false, "kinetic_energy": "O 55%, W 41%"}, {"frequency_cm-1": 109, "symmetry": "B1g", "relative_intensity": null, "raman_active": true, "kinetic_energy": "O 83%"}, {"frequency_cm-1": 114, "symmetry": "Au", "relative_intensity": null, "raman_active": false, "kinetic_energy": "O 92%", "motion": "turns PO₄ groups"}, {"frequency_cm-1": 119, "symmetry": "B2g", "relative_intensity": null, "raman_active": true, "kinetic_energy": "W 76%, O 21%"}, {"frequency_cm-1": 122, "symmetry": "B3g", "relative_intensity": null, "raman_active": true, "kinetic_energy": "O 85%", "motion": "turns PO₄ groups"}, {"frequency_cm-1": 132, "symmetry": "B1u (∥ c)", "relative_intensity": 0, "raman_active": false, "kinetic_energy": "W 63%, O 36%"}, {"frequency_cm-1": 135, "symmetry": "B3u (∥ a)", "relative_intensity": 1, "raman_active": false, "kinetic_energy": "W 79%, O 19%"}, {"frequency_cm-1": 136, "symmetry": "B2g", "relative_intensity": null, "raman_active": true, "kinetic_energy": "O 51%, W 47%"}, {"frequency_cm-1": 140, "symmetry": "B2u (∥ b)", "relative_intensity": 0, "raman_active": false, "kinetic_energy": "O 74%, W 25%", "motion": "turns PO₄ groups"}, {"frequency_cm-1": 142, "symmetry": "Ag", "relative_intensity": null, "raman_active": true, "kinetic_energy": "O 65%, W 34%"}, {"frequency_cm-1": 151, "symmetry": "B3g", "relative_intensity": null, "raman_active": true, "kinetic_energy": "O 77%, W 21%", "motion": "turns PO₄ groups"}, {"frequency_cm-1": 184, "symmetry": "B1u (∥ c)", "relative_intensity": 4, "raman_active": false, "kinetic_energy": "O 60%, W 29%"}, {"frequency_cm-1": 185, "symmetry": "B3u (∥ a)", "relative_intensity": 6, "raman_active": false, "kinetic_energy": "O 60%, W 24%, P 16%"}, {"frequency_cm-1": 189, "symmetry": "Ag", "relative_intensity": null, "raman_active": true, "kinetic_energy": "O 70%, W 15%, P 15%", "motion": "shifts PO₄ groups"}, {"frequency_cm-1": 191, "symmetry": "B2g", "relative_intensity": null, "raman_active": true, "kinetic_energy": "O 62%, P 24%", "motion": "shifts PO₄ groups"}, {"frequency_cm-1": 193, "symmetry": "Ag", "relative_intensity": null, "raman_active": true, "kinetic_energy": "O 67%, P 19%", "motion": "shifts PO₄ groups"}, {"frequency_cm-1": 193, "symmetry": "Au", "relative_intensity": null, "raman_active": false, "kinetic_energy": "O 97%"}, {"frequency_cm-1": 201, "symmetry": "B1u (∥ c)", "relative_intensity": 2, "raman_active": false, "kinetic_energy": "O 71%, P 17%"}, {"frequency_cm-1": 204, "symmetry": "Ag", "relative_intensity": null, "raman_active": true, "kinetic_energy": "O 65%, W 24%"}, {"frequency_cm-1": 207, "symmetry": "B1g", "relative_intensity": null, "raman_active": true, "kinetic_energy": "O 98%", "motion": "turns PO₄ groups"}, {"frequency_cm-1": 208, "symmetry": "B2u (∥ b)", "relative_intensity": 1, "raman_active": false, "kinetic_energy": "O 96%"}, {"frequency_cm-1": 209, "symmetry": "Au", "relative_intensity": null, "raman_active": false, "kinetic_energy": "O 87%"}, {"frequency_cm-1": 211, "symmetry": "B3u (∥ a)", "relative_intensity": 0, "raman_active": false, "kinetic_energy": "O 89%"}, {"frequency_cm-1": 212, "symmetry": "B3g", "relative_intensity": null, "raman_active": true, "kinetic_energy": "O 95%"}, {"frequency_cm-1": 214, "symmetry": "B1g", "relative_intensity": null, "raman_active": true, "kinetic_energy": "O 85%, W 15%"}, {"frequency_cm-1": 215, "symmetry": "B2g", "relative_intensity": null, "raman_active": true, "kinetic_energy": "O 67%, W 21%"}, {"frequency_cm-1": 222, "symmetry": "B3u (∥ a)", "relative_intensity": 3, "raman_active": false, "kinetic_energy": "O 70%, P 16%", "motion": "shifts PO₄ groups"}, {"frequency_cm-1": 223, "symmetry": "B1u (∥ c)", "relative_intensity": 0, "raman_active": false, "kinetic_energy": "O 84%"}, {"frequency_cm-1": 228, "symmetry": "B2g", "relative_intensity": null, "raman_active": true, "kinetic_energy": "O 71%, W 19%"}, {"frequency_cm-1": 232, "symmetry": "B3u (∥ a)", "relative_intensity": 2, "raman_active": false, "kinetic_energy": "O 77%, P 18%", "motion": "shifts PO₄ groups"}, {"frequency_cm-1": 247, "symmetry": "B3g", "relative_intensity": null, "raman_active": true, "kinetic_energy": "O 92%"}, {"frequency_cm-1": 248, "symmetry": "B2u (∥ b)", "relative_intensity": 0, "raman_active": false, "kinetic_energy": "O 95%"}, {"frequency_cm-1": 251, "symmetry": "B1u (∥ c)", "relative_intensity": 13, "raman_active": false, "kinetic_energy": "O 60%, W 27%"}, {"frequency_cm-1": 252, "symmetry": "B2g", "relative_intensity": null, "raman_active": true, "kinetic_energy": "O 89%"}, {"frequency_cm-1": 256, "symmetry": "Au", "relative_intensity": null, "raman_active": false, "kinetic_energy": "O 90%"}, {"frequency_cm-1": 260, "symmetry": "Ag", "relative_intensity": null, "raman_active": true, "kinetic_energy": "O 69%, P 16%, W 16%"}, {"frequency_cm-1": 265, "symmetry": "B1u (∥ c)", "relative_intensity": 3, "raman_active": false, "kinetic_energy": "O 70%, P 16%"}, {"frequency_cm-1": 265, "symmetry": "B2u (∥ b)", "relative_intensity": 18, "raman_active": false, "kinetic_energy": "O 79%, W 18%"}, {"frequency_cm-1": 267, "symmetry": "B3u (∥ a)", "relative_intensity": 0, "raman_active": false, "kinetic_energy": "O 69%, W 16%"}, {"frequency_cm-1": 269, "symmetry": "B1g", "relative_intensity": null, "raman_active": true, "kinetic_energy": "O 89%"}, {"frequency_cm-1": 274, "symmetry": "B3g", "relative_intensity": null, "raman_active": true, "kinetic_energy": "O 87%"}, {"frequency_cm-1": 275, "symmetry": "Au", "relative_intensity": null, "raman_active": false, "kinetic_energy": "O 85%"}, {"frequency_cm-1": 275, "symmetry": "B2g", "relative_intensity": null, "raman_active": true, "kinetic_energy": "O 65%, P 22%"}, {"frequency_cm-1": 280, "symmetry": "B1g", "relative_intensity": null, "raman_active": true, "kinetic_energy": "O 92%"}, {"frequency_cm-1": 281, "symmetry": "Ag", "relative_intensity": null, "raman_active": true, "kinetic_energy": "O 89%"}, {"frequency_cm-1": 286, "symmetry": "B2u (∥ b)", "relative_intensity": 1, "raman_active": false, "kinetic_energy": "O 97%", "motion": "turns PO₄ groups"}, {"frequency_cm-1": 287, "symmetry": "B1u (∥ c)", "relative_intensity": 1, "raman_active": false, "kinetic_energy": "O 82%"}, {"frequency_cm-1": 289, "symmetry": "Au", "relative_intensity": null, "raman_active": false, "kinetic_energy": "O 92%"}, {"frequency_cm-1": 293, "symmetry": "Ag", "relative_intensity": null, "raman_active": true, "kinetic_energy": "O 59%, W 35%"}, {"frequency_cm-1": 295, "symmetry": "B2g", "relative_intensity": null, "raman_active": true, "kinetic_energy": "O 71%, W 18%"}, {"frequency_cm-1": 296, "symmetry": "B3u (∥ a)", "relative_intensity": 1, "raman_active": false, "kinetic_energy": "O 87%"}, {"frequency_cm-1": 304, "symmetry": "Ag", "relative_intensity": null, "raman_active": true, "kinetic_energy": "O 68%, P 17%", "motion": "shifts PO₄ groups"}, {"frequency_cm-1": 308, "symmetry": "B3u (∥ a)", "relative_intensity": 3, "raman_active": false, "kinetic_energy": "O 49%, W 42%"}, {"frequency_cm-1": 309, "symmetry": "B2u (∥ b)", "relative_intensity": 2, "raman_active": false, "kinetic_energy": "O 91%"}, {"frequency_cm-1": 311, "symmetry": "B1g", "relative_intensity": null, "raman_active": true, "kinetic_energy": "O 94%"}, {"frequency_cm-1": 313, "symmetry": "Au", "relative_intensity": null, "raman_active": false, "kinetic_energy": "O 99%"}, {"frequency_cm-1": 314, "symmetry": "B3g", "relative_intensity": null, "raman_active": true, "kinetic_energy": "O 92%"}, {"frequency_cm-1": 315, "symmetry": "B2g", "relative_intensity": null, "raman_active": true, "kinetic_energy": "O 65%, W 21%", "motion": "shifts PO₄ groups"}, {"frequency_cm-1": 329, "symmetry": "B1u (∥ c)", "relative_intensity": 0, "raman_active": false, "kinetic_energy": "O 80%"}, {"frequency_cm-1": 335, "symmetry": "Ag", "relative_intensity": null, "raman_active": true, "kinetic_energy": "O 86%"}, {"frequency_cm-1": 344, "symmetry": "B3u (∥ a)", "relative_intensity": 0, "raman_active": false, "kinetic_energy": "O 81%"}, {"frequency_cm-1": 344, "symmetry": "B1u (∥ c)", "relative_intensity": 0, "raman_active": false, "kinetic_energy": "O 64%, W 27%"}, {"frequency_cm-1": 348, "symmetry": "B2g", "relative_intensity": null, "raman_active": true, "kinetic_energy": "O 83%"}, {"frequency_cm-1": 348, "symmetry": "Au", "relative_intensity": null, "raman_active": false, "kinetic_energy": "O 97%"}, {"frequency_cm-1": 353, "symmetry": "B2u (∥ b)", "relative_intensity": 12, "raman_active": false, "kinetic_energy": "O 95%"}, {"frequency_cm-1": 356, "symmetry": "B1g", "relative_intensity": null, "raman_active": true, "kinetic_energy": "O 94%"}, {"frequency_cm-1": 356, "symmetry": "B3g", "relative_intensity": null, "raman_active": true, "kinetic_energy": "O 94%"}, {"frequency_cm-1": 356, "symmetry": "B2u (∥ b)", "relative_intensity": 9, "raman_active": false, "kinetic_energy": "O 96%"}, {"frequency_cm-1": 360, "symmetry": "Au", "relative_intensity": null, "raman_active": false, "kinetic_energy": "O 94%"}, {"frequency_cm-1": 405, "symmetry": "B1g", "relative_intensity": null, "raman_active": true, "kinetic_energy": "O 99%", "motion": "bends PO₄ groups"}, {"frequency_cm-1": 410, "symmetry": "Au", "relative_intensity": null, "raman_active": false, "kinetic_energy": "O 99%"}, {"frequency_cm-1": 415, "symmetry": "B3g", "relative_intensity": null, "raman_active": true, "kinetic_energy": "O 93%"}, {"frequency_cm-1": 417, "symmetry": "B2u (∥ b)", "relative_intensity": 0, "raman_active": false, "kinetic_energy": "O 94%"}, {"frequency_cm-1": 418, "symmetry": "B1u (∥ c)", "relative_intensity": 2, "raman_active": false, "kinetic_energy": "O 95%", "motion": "bends PO₄ groups"}, {"frequency_cm-1": 424, "symmetry": "Ag", "relative_intensity": null, "raman_active": true, "kinetic_energy": "O 93%"}, {"frequency_cm-1": 425, "symmetry": "B1g", "relative_intensity": null, "raman_active": true, "kinetic_energy": "O 91%"}, {"frequency_cm-1": 429, "symmetry": "Au", "relative_intensity": null, "raman_active": false, "kinetic_energy": "O 94%"}, {"frequency_cm-1": 431, "symmetry": "B3u (∥ a)", "relative_intensity": 1, "raman_active": false, "kinetic_energy": "O 93%"}, {"frequency_cm-1": 431, "symmetry": "B3g", "relative_intensity": null, "raman_active": true, "kinetic_energy": "O 95%", "motion": "bends PO₄ groups"}, {"frequency_cm-1": 432, "symmetry": "B2g", "relative_intensity": null, "raman_active": true, "kinetic_energy": "O 95%"}, {"frequency_cm-1": 440, "symmetry": "B3u (∥ a)", "relative_intensity": 0, "raman_active": false, "kinetic_energy": "O 97%", "motion": "bends PO₄ groups"}, {"frequency_cm-1": 441, "symmetry": "Ag", "relative_intensity": null, "raman_active": true, "kinetic_energy": "O 97%", "motion": "bends PO₄ groups"}, {"frequency_cm-1": 442, "symmetry": "B2g", "relative_intensity": null, "raman_active": true, "kinetic_energy": "O 97%", "motion": "bends PO₄ groups"}, {"frequency_cm-1": 442, "symmetry": "B1g", "relative_intensity": null, "raman_active": true, "kinetic_energy": "O 98%", "motion": "bends PO₄ groups"}, {"frequency_cm-1": 444, "symmetry": "B1u (∥ c)", "relative_intensity": 0, "raman_active": false, "kinetic_energy": "O 94%"}, {"frequency_cm-1": 444, "symmetry": "B2u (∥ b)", "relative_intensity": 0, "raman_active": false, "kinetic_energy": "O 99%", "motion": "bends PO₄ groups"}, {"frequency_cm-1": 449, "symmetry": "B3g", "relative_intensity": null, "raman_active": true, "kinetic_energy": "O 100%", "motion": "bends PO₄ groups"}, {"frequency_cm-1": 462, "symmetry": "B3u (∥ a)", "relative_intensity": 1, "raman_active": false, "kinetic_energy": "O 98%", "motion": "bends PO₄ groups"}, {"frequency_cm-1": 466, "symmetry": "B2g", "relative_intensity": null, "raman_active": true, "kinetic_energy": "O 95%", "motion": "bends PO₄ groups"}, {"frequency_cm-1": 467, "symmetry": "Ag", "relative_intensity": null, "raman_active": true, "kinetic_energy": "O 95%", "motion": "bends PO₄ groups"}, {"frequency_cm-1": 470, "symmetry": "B1u (∥ c)", "relative_intensity": 2, "raman_active": false, "kinetic_energy": "O 95%", "motion": "bends PO₄ groups"}, {"frequency_cm-1": 544, "symmetry": "B3u (∥ a)", "relative_intensity": 2, "raman_active": false, "kinetic_energy": "O 61%, P 38%", "motion": "bends PO₄ groups"}, {"frequency_cm-1": 548, "symmetry": "B2g", "relative_intensity": null, "raman_active": true, "kinetic_energy": "O 67%, P 31%", "motion": "bends PO₄ groups"}, {"frequency_cm-1": 551, "symmetry": "B1u (∥ c)", "relative_intensity": 0, "raman_active": false, "kinetic_energy": "O 68%, P 31%", "motion": "bends PO₄ groups"}, {"frequency_cm-1": 551, "symmetry": "Ag", "relative_intensity": null, "raman_active": true, "kinetic_energy": "O 67%, P 31%", "motion": "bends PO₄ groups"}, {"frequency_cm-1": 568, "symmetry": "Au", "relative_intensity": null, "raman_active": false, "kinetic_energy": "P 50%, O 41%", "motion": "bends PO₄ groups"}, {"frequency_cm-1": 571, "symmetry": "B2u (∥ b)", "relative_intensity": 0, "raman_active": false, "kinetic_energy": "P 50%, O 41%", "motion": "bends PO₄ groups"}, {"frequency_cm-1": 574, "symmetry": "B1g", "relative_intensity": null, "raman_active": true, "kinetic_energy": "P 47%, O 44%", "motion": "bends PO₄ groups"}, {"frequency_cm-1": 575, "symmetry": "B3g", "relative_intensity": null, "raman_active": true, "kinetic_energy": "P 49%, O 42%", "motion": "bends PO₄ groups"}, {"frequency_cm-1": 582, "symmetry": "B2u (∥ b)", "relative_intensity": 0, "raman_active": false, "kinetic_energy": "P 47%, O 45%", "motion": "bends PO₄ groups"}, {"frequency_cm-1": 585, "symmetry": "B1u (∥ c)", "relative_intensity": 0, "raman_active": false, "kinetic_energy": "O 70%, P 29%", "motion": "bends PO₄ groups"}, {"frequency_cm-1": 585, "symmetry": "Ag", "relative_intensity": null, "raman_active": true, "kinetic_energy": "O 70%, P 29%", "motion": "bends PO₄ groups"}, {"frequency_cm-1": 588, "symmetry": "B3g", "relative_intensity": null, "raman_active": true, "kinetic_energy": "O 49%, P 44%", "motion": "bends PO₄ groups"}, {"frequency_cm-1": 592, "symmetry": "Au", "relative_intensity": null, "raman_active": false, "kinetic_energy": "O 48%, P 43%", "motion": "bends PO₄ groups"}, {"frequency_cm-1": 592, "symmetry": "B3u (∥ a)", "relative_intensity": 4, "raman_active": false, "kinetic_energy": "O 73%, P 23%", "motion": "bends PO₄ groups"}, {"frequency_cm-1": 596, "symmetry": "B1g", "relative_intensity": null, "raman_active": true, "kinetic_energy": "O 50%, P 42%", "motion": "bends PO₄ groups"}, {"frequency_cm-1": 602, "symmetry": "B2g", "relative_intensity": null, "raman_active": true, "kinetic_energy": "O 73%, P 24%", "motion": "bends PO₄ groups"}, {"frequency_cm-1": 623, "symmetry": "B1u (∥ c)", "relative_intensity": 5, "raman_active": false, "kinetic_energy": "O 65%, P 35%", "motion": "bends PO₄ groups"}, {"frequency_cm-1": 624, "symmetry": "Ag", "relative_intensity": null, "raman_active": true, "kinetic_energy": "O 65%, P 34%", "motion": "bends PO₄ groups"}, {"frequency_cm-1": 633, "symmetry": "B2g", "relative_intensity": null, "raman_active": true, "kinetic_energy": "O 67%, P 33%", "motion": "bends PO₄ groups"}, {"frequency_cm-1": 635, "symmetry": "B3u (∥ a)", "relative_intensity": 0, "raman_active": false, "kinetic_energy": "O 66%, P 33%", "motion": "bends PO₄ groups"}, {"frequency_cm-1": 640, "symmetry": "Ag", "relative_intensity": null, "raman_active": true, "kinetic_energy": "O 63%, P 36%", "motion": "bends PO₄ groups"}, {"frequency_cm-1": 640, "symmetry": "B1u (∥ c)", "relative_intensity": 1, "raman_active": false, "kinetic_energy": "O 61%, P 38%", "motion": "bends PO₄ groups"}, {"frequency_cm-1": 642, "symmetry": "B2g", "relative_intensity": null, "raman_active": true, "kinetic_energy": "O 64%, P 34%", "motion": "bends PO₄ groups"}, {"frequency_cm-1": 643, "symmetry": "B3u (∥ a)", "relative_intensity": 0, "raman_active": false, "kinetic_energy": "O 61%, P 38%", "motion": "bends PO₄ groups"}, {"frequency_cm-1": 723, "symmetry": "B3u (∥ a)", "relative_intensity": 20, "raman_active": false, "kinetic_energy": "O 90%", "motion": "stretches W–O"}, {"frequency_cm-1": 755, "symmetry": "Ag", "relative_intensity": null, "raman_active": true, "kinetic_energy": "O 94%", "motion": "stretches W–O"}, {"frequency_cm-1": 759, "symmetry": "B1u (∥ c)", "relative_intensity": 38, "raman_active": false, "kinetic_energy": "O 93%", "motion": "stretches W–O"}, {"frequency_cm-1": 764, "symmetry": "B2g", "relative_intensity": null, "raman_active": true, "kinetic_energy": "O 93%", "motion": "stretches W–O"}, {"frequency_cm-1": 928, "symmetry": "B1g", "relative_intensity": null, "raman_active": true, "kinetic_energy": "O 67%, P 33%", "motion": "stretches P–O antisymmetrically"}, {"frequency_cm-1": 929, "symmetry": "B3g", "relative_intensity": null, "raman_active": true, "kinetic_energy": "O 66%, P 33%", "motion": "stretches P–O antisymmetrically"}, {"frequency_cm-1": 929, "symmetry": "Au", "relative_intensity": null, "raman_active": false, "kinetic_energy": "O 67%, P 32%", "motion": "stretches P–O antisymmetrically"}, {"frequency_cm-1": 929, "symmetry": "B2u (∥ b)", "relative_intensity": 100, "raman_active": false, "kinetic_energy": "O 68%, P 32%", "motion": "stretches P–O antisymmetrically"}, {"frequency_cm-1": 929, "symmetry": "B3g", "relative_intensity": null, "raman_active": true, "kinetic_energy": "O 68%, P 32%", "motion": "stretches P–O antisymmetrically"}, {"frequency_cm-1": 929, "symmetry": "B2u (∥ b)", "relative_intensity": 19, "raman_active": false, "kinetic_energy": "O 67%, P 33%", "motion": "stretches P–O antisymmetrically"}, {"frequency_cm-1": 930, "symmetry": "Au", "relative_intensity": null, "raman_active": false, "kinetic_energy": "O 67%, P 33%", "motion": "stretches P–O antisymmetrically"}, {"frequency_cm-1": 930, "symmetry": "B1g", "relative_intensity": null, "raman_active": true, "kinetic_energy": "O 66%, P 34%", "motion": "stretches P–O antisymmetrically"}, {"frequency_cm-1": 978, "symmetry": "Ag", "relative_intensity": null, "raman_active": true, "kinetic_energy": "O 67%, P 32%", "motion": "stretches P–O antisymmetrically"}, {"frequency_cm-1": 980, "symmetry": "B1u (∥ c)", "relative_intensity": 29, "raman_active": false, "kinetic_energy": "O 66%, P 33%", "motion": "stretches P–O antisymmetrically"}, {"frequency_cm-1": 986, "symmetry": "B2g", "relative_intensity": null, "raman_active": true, "kinetic_energy": "O 69%, P 31%", "motion": "stretches P–O antisymmetrically"}, {"frequency_cm-1": 986, "symmetry": "Ag", "relative_intensity": null, "raman_active": true, "kinetic_energy": "O 69%, P 31%", "motion": "stretches P–O antisymmetrically"}, {"frequency_cm-1": 1006, "symmetry": "B3u (∥ a)", "relative_intensity": 9, "raman_active": false, "kinetic_energy": "O 91%", "motion": "stretches W–O"}, {"frequency_cm-1": 1007, "symmetry": "Ag", "relative_intensity": null, "raman_active": true, "kinetic_energy": "O 88%", "motion": "stretches W–O"}, {"frequency_cm-1": 1011, "symmetry": "B1u (∥ c)", "relative_intensity": 9, "raman_active": false, "kinetic_energy": "O 90%", "motion": "stretches W–O"}, {"frequency_cm-1": 1013, "symmetry": "B3u (∥ a)", "relative_intensity": 10, "raman_active": false, "kinetic_energy": "O 88%", "motion": "stretches W–O"}, {"frequency_cm-1": 1013, "symmetry": "B2g", "relative_intensity": null, "raman_active": true, "kinetic_energy": "O 88%", "motion": "stretches W–O"}, {"frequency_cm-1": 1017, "symmetry": "B1u (∥ c)", "relative_intensity": 0, "raman_active": false, "kinetic_energy": "O 89%", "motion": "stretches W–O"}, {"frequency_cm-1": 1024, "symmetry": "Ag", "relative_intensity": null, "raman_active": true, "kinetic_energy": "O 91%", "motion": "stretches W–O"}, {"frequency_cm-1": 1037, "symmetry": "B2g", "relative_intensity": null, "raman_active": true, "kinetic_energy": "O 91%", "motion": "stretches W–O"}, {"frequency_cm-1": 1048, "symmetry": "B3u (∥ a)", "relative_intensity": 7, "raman_active": false, "kinetic_energy": "O 80%, P 19%", "motion": "stretches P–O"}, {"frequency_cm-1": 1062, "symmetry": "B2g", "relative_intensity": null, "raman_active": true, "kinetic_energy": "O 91%", "motion": "stretches P–O"}, {"frequency_cm-1": 1081, "symmetry": "B1u (∥ c)", "relative_intensity": 0, "raman_active": false, "kinetic_energy": "O 97%", "motion": "stretches P–O symmetrically"}, {"frequency_cm-1": 1086, "symmetry": "B3u (∥ a)", "relative_intensity": 0, "raman_active": false, "kinetic_energy": "O 99%", "motion": "stretches P–O symmetrically"}, {"frequency_cm-1": 1086, "symmetry": "Ag", "relative_intensity": null, "raman_active": true, "kinetic_energy": "O 93%", "motion": "stretches P–O"}, {"frequency_cm-1": 1088, "symmetry": "B2g", "relative_intensity": null, "raman_active": true, "kinetic_energy": "O 80%, P 20%", "motion": "stretches P–O"}, {"frequency_cm-1": 1091, "symmetry": "B3u (∥ a)", "relative_intensity": 9, "raman_active": false, "kinetic_energy": "O 80%, P 19%", "motion": "stretches P–O"}, {"frequency_cm-1": 1096, "symmetry": "B1u (∥ c)", "relative_intensity": 0, "raman_active": false, "kinetic_energy": "O 93%", "motion": "stretches P–O"}, {"frequency_cm-1": 1111, "symmetry": "Ag", "relative_intensity": null, "raman_active": true, "kinetic_energy": "O 98%", "motion": "stretches P–O symmetrically"}, {"frequency_cm-1": 1115, "symmetry": "B3u (∥ a)", "relative_intensity": 10, "raman_active": false, "kinetic_energy": "O 70%, P 30%", "motion": "stretches P–O antisymmetrically"}, {"frequency_cm-1": 1116, "symmetry": "B1u (∥ c)", "relative_intensity": 1, "raman_active": false, "kinetic_energy": "O 72%, P 28%", "motion": "stretches P–O antisymmetrically"}, {"frequency_cm-1": 1119, "symmetry": "B2g", "relative_intensity": null, "raman_active": true, "kinetic_energy": "O 89%", "motion": "stretches P–O"}, {"frequency_cm-1": 1130, "symmetry": "Ag", "relative_intensity": null, "raman_active": true, "kinetic_energy": "O 68%, P 31%", "motion": "stretches P–O antisymmetrically"}, {"frequency_cm-1": 1160, "symmetry": "B2g", "relative_intensity": null, "raman_active": true, "kinetic_energy": "O 72%, P 28%", "motion": "stretches P–O antisymmetrically"}, {"frequency_cm-1": 1167, "symmetry": "B3u (∥ a)", "relative_intensity": 11, "raman_active": false, "kinetic_energy": "O 73%, P 27%", "motion": "stretches P–O antisymmetrically"}, {"frequency_cm-1": 1178, "symmetry": "B1u (∥ c)", "relative_intensity": 4, "raman_active": false, "kinetic_energy": "O 69%, P 30%", "motion": "stretches P–O antisymmetrically"}, {"frequency_cm-1": 1213, "symmetry": "Ag", "relative_intensity": null, "raman_active": true, "kinetic_energy": "O 68%, P 31%", "motion": "stretches P–O antisymmetrically"}, {"frequency_cm-1": 1215, "symmetry": "B1u (∥ c)", "relative_intensity": 11, "raman_active": false, "kinetic_energy": "O 69%, P 30%", "motion": "stretches P–O antisymmetrically"}, {"frequency_cm-1": 1219, "symmetry": "B3u (∥ a)", "relative_intensity": 4, "raman_active": false, "kinetic_energy": "O 70%, P 30%", "motion": "stretches P–O antisymmetrically"}, {"frequency_cm-1": 1254, "symmetry": "B2g", "relative_intensity": null, "raman_active": true, "kinetic_energy": "O 65%, P 35%", "motion": "stretches P–O antisymmetrically"}]}, "structure": {"cell": {"a": 15.841, "b": 6.256, "c": 8.019}, "sites": [["W", "4c", 0.0606, 0.25, 0.2356], ["W", "4c", 0.1975, 0.25, 0.597], ["P", "4c", 0.2449, 0.25, 0.003], ["P", "4c", 0.4153, 0.25, 0.5915], ["O", "4c", 0.1043, 0.25, 0.6985], ["O", "4c", 0.1525, 0.25, 0.0399], ["O", "4c", 0.157, 0.25, 0.376], ["O", "4c", 0.2617, 0.25, 0.8148], ["O", "4c", 0.3278, 0.25, 0.5176], ["O", "4c", 0.4813, 0.25, 0.453], ["O", "4c", 0.4881, 0.25, 0.1097], ["O", "8d", 0.0683, 0.5556, 0.206], ["O", "8d", 0.2095, 0.556, 0.5818]], "relaxed_in": "r²SCAN", "starting_structure": "a calculated one from the Materials Project"}, "ground_state": {"method": "r²SCAN", "program": "dft", "energy_above_hull_meV_per_atom": 0, "magnetic_order": "none"}, "notes_on_the_results": {"notes": ["The Born charges, as means over directions and each element's atoms, are 6.67 for W, 4.96 for P and −2.11 for O. A line's dipole needn't follow from the mean Born charges, since their principal values run from 4.64 to 8.26 for W, from 3.64 to 5.98 for P and from −6.30 to −0.60 for O."]}, "run_times": {"this_property": ["r²SCAN DFPT Γ-point phonons, permittivity and Born charges with their ground state (60 atoms, 12 k-points, further k-points of its own for the field's response): 6.3 min on 16 vCPUs (AMD EPYC)."]}}